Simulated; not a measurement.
{"formula": "Li3Ba2TaN4", "space_group": "C2/c", "property": "spin–orbit splittings at the band edges", "method": {"name": "r²SCAN with spin–orbit coupling", "program": "dft", "known_error": "In our tests on 11 semiconductors with no atom heavier than tellurium, r²SCAN's split-off energies were typically 5% under the measured ones (in Carrier and Wei, arXiv:cond-mat/0403409), while its gaps are usually too narrow, and its spin splittings have had only one test against measurement (Sakano et al., arXiv:1205.3005)."}, "notes": ["The bands, and so the gap, were made self-consistent with spin–orbit coupling, with no atom moved.", "The crystal has an inversion, which with time reversal keeps every level twofold, so no band's spins are split.", "Coordinates of k are in the reciprocal axes of the conventional cell.", "The remaining notes are on the crystal's structure and ground state.", "The gap in r²SCAN is typically 20 to 30% too narrow, by our tests."], "structure": {"cell": {"a": 11.253, "b": 5.655, "c": 11.063, "beta": 118.79}, "sites": [["Li", "4e", 0, 0.1142, 0.25], ["Li", "8f", 0.1788, 0.2103, 0.5451], ["Ba", "8f", 0.1514, 0.2794, 0.1107], ["Ta", "4e", 0, 0.6345, 0.25], ["N", "8f", 0.078, 0.1631, 0.6629], ["N", "8f", 0.1373, 0.4276, 0.387]], "relaxed_in": "r²SCAN", "starting_structure": "a calculated one from the Materials Project"}, "values": {"r²SCAN_gap_without_the_coupling_eV": 2.83, "r²SCAN_gap_with_the_coupling_eV": 2.82, "valence_top_at": "near k = (0.5, 0.4, −0.5)", "conduction_bottom_at": "near k = (0.17, 0.27, 0.13)", "valence_spin_splitting_meV": 0, "valence_spin_splitting_coefficient_α_eV_Å": 0, "conduction_spin_splitting_meV": 0, "conduction_spin_splitting_coefficient_α_eV_Å": 0}, "ground_state": {"method": "r²SCAN", "program": "dft", "energy_above_hull_meV_per_atom": 0, "magnetic_order": "none"}, "notes_on_the_results": {"notes": ["Without the coupling, neither edge is a threefold level that lies clear of the other bands, so no split-off energy is given."]}, "run_times": {"this_property": ["r²SCAN+SOC single point with band energies (20 atoms, 30 k-points, with a search for the band edges over many further k-points): 25 s on 16 vCPUs (AMD EPYC)."]}}